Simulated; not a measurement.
{"formula": "Fe4ZnGaC2", "space_group": "P-6m2", "property": "optical response and colour of a metal", "method": {"name": "r²SCAN", "program": "dft", "known_error": "In our tests on 21 metals, its reflectance near 633 nm missed the measured one by 4 percentage points in the median, but by 19 to 28 in copper, TiN and AuAl₂, and in an earlier test by 38 in VN."}, "notes": ["The spectrum is that of independent particles, without local fields or spin–orbit coupling. The free electrons' damping isn't calculated, but taken as 0.1 eV. The transitions between bands are smeared by 0.1 eV, and their lifetimes, which would smooth peaks and dips, are left out.", "A reflectance is a flat surface's at normal incidence, and the colour is that of its mirror reflection in daylight. They and ε are means over polarisations. The film is free-standing and has that mean ε, and the sunlight is AM1.5G. The sphere is far smaller than the wavelength, and a value for a range is a mean over photon energy.", "These are the figures of the magnetic order that is given, and can change much with that order. The plasma energy and colour can be far off if the moments are false.", "The lowest plasmon is taken as the first energy at which ε₁ rises through zero with an ε₂ under 2, or under 5 if that zero is sharp. The strongest peak of energy loss can lie far higher. Over 8 eV ε₁ often grazes zero, so the plasmon can be many eV wide, and another zero could have counted. Its energy hasn't been tested against measurement.", "The remaining notes are on the crystal's structure and ground state.", "r²SCAN puts the magnetic metals Cr, Fe and Co too low in energy beside many of their compounds, so one that has been made can seem unstable, most of all where that element is among its competing phases.", "r²SCAN can give a metal moments that are too large, or that the real one lacks, and can choose the wrong order."], "structure": {"cell": {"a": 2.814, "c": 12.256}, "sites": [["Fe", "2g", 0, 0, 0.3368], ["Fe", "2h", "1/3", "2/3", 0.1703], ["Zn", "1a", 0, 0, 0], ["Ga", "1d", "1/3", "2/3", 0.5], ["C", "2i", "2/3", "1/3", 0.2503]], "relaxed_in": "r²SCAN", "starting_structure": "a calculated one from the Open Quantum Materials Database"}, "values": {"unscreened_plasma_energy_of_free_electrons_eV": 2.33, "least_unscreened_plasma_energy_over_polarisations_eV": 0.7, "polarisation_of_plasmon_and_onset": "across c", "lowest_plasmon_eV": 13.44, "interband_onset_eV": null, "reflectance_percent": {"450 nm": 52, "550 nm": 54, "633 nm": 54, "650 nm": 55}, "permittivity_at_633_nm": {"ε1": 7.5, "ε2": 26}, "interband_ε2": {"0.5 eV": 11, "0.75 eV": 31, "1 eV": 28, "1.25 eV": 25, "1.5 eV": 27, "2 eV": 25, "3 eV": 13, "5 eV": 16}, "colour_CIELAB": {"L*": 78, "a*": -1, "b*": 2, "C*": 2}, "sunlight_absorbed_by_an_opaque_piece_percent": 47, "daylight_through_a_10_nm_film_percent": 19, "width_of_hyperbolic_range_eV": 0.07, "absorption_of_a_small_sphere_in_water_um2_per_um3": {"400 to 700 nm": 13, "700 to 1350 nm": 3.2}, "mean_interband_ε2_from_800_to_2500_nm": 26}, "ground_state": {"method": "r²SCAN", "program": "dft", "energy_above_hull_meV_per_atom": 191, "magnetic_order": "antiferromagnetic"}, "notes_on_the_results": {"notes": ["The free electrons' plasma energy is 2.33 eV (2.8 across c and 0.7 along c). The plasmon is given for light polarised across c, where the crystal conducts best. That polarisation's ε₁ first rises through zero at 0.45 eV, but with an ε₂ of 11 that is too damped to count as a plasmon. The lowest zero that is sharp, or has little loss, is the plasmon at 13.44 eV.", "Up to 8 eV, the mean ε₂ of the transitions between bands has local peaks of 35 at 0.9 eV, 29 at 1.8 eV, 16 at 4.2 eV and 16 at 5.1 eV. For light polarised across c, the ε₂ of the transitions between bands is already over 1 at 0.3 eV, the lowest energy that is looked at, so no onset is given. A clear window, in which it stays under 1 just above the plasmon, is looked for only where the plasmon lies under 5 eV.", "At 633 nm, depending on the polarisation, it reflects 56% across c and 50% along c, a contrast of 6 points.", "Between 0.5 and 5 eV, a small sphere of it in water absorbs with its most prominent peak at 4.72 eV, where its cross-section for each volume is 36 μm² per μm³ and ε is 0.69 + 11i for the polarisation that absorbs most. The sphere's plasmon needs ε₁ near −3.5 and a small ε₂.", "From 0.3 eV, the lowest energy that is looked at, to 0.37 eV the crystal is hyperbolic: ε₁ is negative for one polarisation and positive for another, and in both larger in size than ε₂. The loss matters least at 0.30 eV, where ε is −45 + 28i across c and 55 + 9.9i along c. Its upper end is set by the negative ε₁, and just beyond it ε is −15 + 15i across c."]}, "run_times": {"this_property": ["r²SCAN single point with independent-particle optics (8 atoms, 1,296 k-points, 99 bands, k·p interpolation between the k-points, spin-polarised): 69 s on 16 vCPUs (AMD EPYC)."]}}